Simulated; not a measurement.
{"formula": "AgAsS", "space_group": "Pnma", "property": "Seebeck coefficient against doping and temperature", "of": {"carriers": "holes"}, "method": {"name": "Boltzmann equation at a constant relaxation time, on r²SCAN's bands with spin–orbit coupling", "program": "The DFT code and BoltzTraP2 26.3.1", "known_error": "In our tests on six undoped semimetals at 300 K, it had the wrong sign in four, and missed the measured coefficients by 9 to 177 μV/K. In later tests with the DFT code on ScAs and WSi₂, whose bands overlap by over 1 eV, it had the right signs, and missed their small coefficients by up to 7 μV/K. In our tests on 18 doped crystals with gaps under 1 eV in r²SCAN, it missed 76 measured coefficients by 24 μV/K in the median, and nine in ten by under 100. Our checks add no k-points between the lines that a note describes, so a value can occasionally be off by several times what they show, above all where many bands cross near an edge, as in a supercell."}, "notes": ["Each mass is that of one parabolic band with as many holes and the same conductivity or Seebeck coefficient. Those are of the holes alone, and count the undoped crystal's own among them.", "The values without an axis are for grains of all orientations side by side.", "While one sign of carrier conducts, the coefficient depends on how the relaxation time changes with energy, and not on its length. The second set of values has scattering in proportion to the density of states, which in doped crystals missed measurements by more, nearly always falling short, and sometimes had the wrong sign.", "Doping only moves the Fermi level in the static crystal's bands, which is crude at 10²¹ per cm³. Phonon drag and polarons are left out, and whether the crystal can be so doped or so heated isn't calculated.", "The remaining notes are on the crystal's structure and ground state.", "r²SCAN puts Cu's and Ag's filled d levels too high, so such a compound's gap is typically 0.6 to 1.1 eV too narrow, and can close."], "caution": "Some of these results are doubtful; see the notes after them.", "structure": {"cell": {"a": 12.029, "b": 3.863, "c": 6.048}, "sites": [["Ag", "4c", 0.1651, 0.25, 0.066], ["As", "4c", 0.0105, 0.25, 0.3648], ["S", "4c", 0.3431, 0.25, 0.2902]], "relaxed_in": "r²SCAN", "starting_structure": "a calculated one from the Materials Project"}, "values": {"net_doping_per_cm3": [1e+18, 1e+19, 1e+20, 1e+21], "seebeck_coefficient_microvolt_per_K": {"300 K": [91, 174, 60, 45], "600 K": [-52, 36, 115, 77], "900 K": [-70, -42, 118, 104]}, "seebeck_coefficient_with_scattering_by_density_of_states_microvolt_per_K": {"300 K": [157, 121, 21, 5], "600 K": [55, 86, 50, -4], "900 K": [22, 33, 59, 2]}, "seebeck_coefficient_by_axis_microvolt_per_K": {"a": {"300 K": [105, 201, 82, 61], "600 K": [60, 139, 168, 99], "900 K": [133, 157, 226, 124]}, "b": {"300 K": [85, 167, 53, 24], "600 K": [-86, 3, 97, 46], "900 K": [-125, -101, 69, 72]}, "c": {"300 K": [120, 196, 75, 56], "600 K": [89, 150, 143, 95], "900 K": [138, 155, 194, 126]}}, "conductivity_over_relaxation_time_1e18_per_ohm_m_s": {"300 K": [0.26, 0.98, 6.5, 34], "600 K": [1.7, 1.8, 6.0, 33], "900 K": [4.4, 4.3, 6.1, 33]}, "conductivity_over_relaxation_time_by_axis_1e18_per_ohm_m_s": {"a": {"300 K": [0.066, 0.27, 2.6, 37], "600 K": [0.49, 0.56, 2.7, 35], "900 K": [1.4, 1.4, 3.2, 33]}, "b": {"300 K": [0.62, 2.3, 14, 40], "600 K": [4.1, 4.2, 12, 40], "900 K": [10, 9.9, 12, 39]}, "c": {"300 K": [0.09, 0.37, 3.3, 24], "600 K": [0.58, 0.69, 3.1, 25], "900 K": [1.4, 1.5, 3.3, 25]}}, "undoped_seebeck_coefficient_microvolt_per_K": {"300 K": -27, "600 K": -63, "900 K": -73}, "undoped_seebeck_coefficient_with_scattering_by_density_of_states_microvolt_per_K": {"300 K": 102, "600 K": 50, "900 K": 20}, "undoped_seebeck_coefficient_by_axis_microvolt_per_K": {"a": {"300 K": -19, "600 K": 50, "900 K": 130}, "b": {"300 K": -33, "600 K": -96, "900 K": -128}, "c": {"300 K": 4, "600 K": 80, "900 K": 136}}, "undoped_conductivity_over_relaxation_time_1e18_per_ohm_m_s": {"300 K": 0.24, "600 K": 1.7, "900 K": 4.4}, "undoped_conductivity_over_relaxation_time_by_axis_1e18_per_ohm_m_s": {"a": {"300 K": 0.061, "600 K": 0.49, "900 K": 1.4}, "b": {"300 K": 0.57, "600 K": 4.1, "900 K": 10}, "c": {"300 K": 0.082, "600 K": 0.57, "900 K": 1.4}}, "undoped_carriers_of_each_sign_per_cm3": {"300 K": 1.2e+18, "600 K": 1.1e+19, "900 K": 3.3e+19}, "fermi_level_below_the_valence_band_top_eV": {"300 K": [-0.03, 0.02, 0.16, 0.44], "600 K": [-0.03, 0.0, 0.13, 0.43], "900 K": [-0.02, 0.0, 0.1, 0.4]}, "conductivity_mass_in_electron_masses": {"300 K": [0.27, 0.29, 0.43, 0.84], "600 K": [0.37, 0.38, 0.48, 0.84], "900 K": [0.49, 0.49, 0.55, 0.86]}, "seebeck_mass_in_electron_masses": {"300 K": [0.37, 0.38, 0.44, 1.5], "600 K": [0.43, 0.43, 0.49, 1.3], "900 K": [0.54, 0.54, 0.6, 1.3]}, "highest_power_factor_over_relaxation_time_1e10_W_per_m_K2_s": {"300 K": 6.8, "600 K": 20, "900 K": 35}, "doping_at_that_power_factor_per_cm3": {"300 K": 1e+21, "600 K": 1e+21, "900 K": 1e+21}, "seebeck_coefficient_at_that_power_factor_microvolt_per_K": {"300 K": 45, "600 K": 77, "900 K": 104}, "with_a_coefficient_of_at_least_100_microvolt_per_K": {"highest_power_factor_over_relaxation_time_1e10_W_per_m_K2_s": {"300 K": 3.2, "600 K": 8.4}, "doping_at_that_power_factor_per_cm3": {"300 K": 2e+19, "600 K": 2e+20}, "seebeck_coefficient_at_that_power_factor_microvolt_per_K": {"300 K": 134, "600 K": 100}}, "gap_of_these_bands_eV": 0.11}, "ground_state": {"method": "r²SCAN", "program": "dft", "energy_above_hull_meV_per_atom": 17, "magnetic_order": "none"}, "notes_on_the_results": {"notes": ["The undoped crystal's own electrons and holes change the coefficient by 10 μV/K or more up to 10¹⁸ per cm³ at 300 K, up to 10¹⁹ at 600 K and up to 10²⁰ at 900 K, and the second set's often at heavier doping and lower temperature too. Those values, of which some even have their sign reversed, hang on the gap, and on giving electrons and holes the same relaxation time. r²SCAN usually makes a gap too narrow. HSE06 gives these bands a gap of 0.60 eV.", "The bands have a gap of 0.11 eV, against a gap of 0.11 eV without spin–orbit coupling. A narrow gap or an overlap can change much with the method, and these results with it.", "The sums count the calculated bands' states within 1.2 eV of the band edges, with BoltzTraP2's limit on the Fermi function's argument (fd._FD_XMAX) set to 60. For the second set, our script finds the mean squared velocity at each energy in bins of 0.005 meV, on up to eight randomly shifted k-meshes.", "BoltzTraP2 interpolated the bands from 1,001 k-points that symmetry leaves distinct, and misses further points near the edges by about 1 meV. The crystal's lattice planes lie up to 12.0 Å apart, so each k-point near a band edge was put on a line of 16 across the zone, at right angles to those planes. As a check, the sums were repeated with lines of half as many, and with a Fourier series that is smoother from one line to the next, and on a coarser mesh of the interpolated bands, each time with other random shifts. That changes the given tables of Seebeck coefficients and conductivities by 4% or less, with a coefficient's size taken as at least 86 μV/K and at most 500.", "The undoped values hang on the gap, and the coefficient above all on the assumption that electrons and holes have the same relaxation time. At 300, 600 and 900 K the two sets disagree even in its sign, so the bands alone don't settle it.", "The highest power factor is sought among the dopings of 10¹⁷ to 10²¹ per cm³ that give the coefficient the carriers' own sign, and leave the Fermi level within 0.5 eV of the gap. At 300, 600 and 900 K it is still rising at one of those limits. At 300 and 600 K its coefficient is under 100 μV/K in size, so the carriers' own conduction of heat would leave a poor thermoelectric."]}, "run_times": {"this_property": ["r²SCAN+SOC single point with band energies, 7 runs (12 atoms, 64 k-points): from 26 s (bands at 36 k-points) to 3.1 min (bands at 191 k-points) on 16 vCPUs, summing to 11 min.", "BoltzTraP2, band interpolation and Boltzmann transport, 4 runs (12 atoms, 8 bands): from 21 s to 30 s (both of those: 1,001 irreducible k-points) on 4 vCPUs (AMD EPYC), summing to 1.7 min.", "Together these used 3.0 vCPU-hours."]}}